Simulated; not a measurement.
{"formula": "Sr4As2O", "space_group": "I4/mmm", "property": "point defect", "of": {"defect": "C on As's site"}, "method": {"name": "HSE06 supercell at one k-point, with the atoms held where r²SCAN+rVV10 left them after a search in PBEsol, and corrected for its size", "program": "VASP 6.6.1, with our DFT code for the band gap and the permittivities, and pydefect 0.10.1 for the correction"}, "notes": ["Charges from +1 to −1 were calculated, in a supercell of 56 atoms whose images lie 9.7 Å apart. There, at one mean-value k-point, away from Γ, VASP relaxed eleven defect structures with PBEsol, and then, with r²SCAN+rVV10, the best at each charge that the defect held. A relaxation stops, often at its first step in the second functional, once it is predicted to gain under 4 meV more in the first or 8 meV in the second, and that gain is counted. One that runs out of steps may have up to 50 meV left. The size correction (after Kumagai and Oba) uses a static permittivity of 25 to 44 by axis.", "Each charge's spin was chosen at a k-point that splits degenerate levels, and in PBEsol unless another came close there, so a higher one may be the true one. Only the nearest neighbours are listed, so longer bonds may be left out.", "The remaining notes are on the crystal's structure and ground state.", "The gap in r²SCAN+rVV10 is typically 20 to 30% too narrow, by our tests."], "caution": "Some of these results are doubtful; see the notes after them.", "structure": {"cell": {"a": 4.827, "c": 16.284}, "sites": [["Sr", "4c", 0, 0.5, 0], ["Sr", "4e", 0, 0, 0.1731], ["As", "4e", 0, 0, 0.364], ["O", "2a", 0, 0, 0]], "relaxed_in": "r²SCAN+rVV10", "starting_structure": "a calculated one from the Materials Project"}, "values": {"host_band_gap_eV": 1.83, "stable_charges": [1, 0, -1], "transition_levels": [{"charges": "+1/0", "above_valence_band_eV": 0.53, "below_conduction_band_eV": 1.3}, {"charges": "0/-1", "above_valence_band_eV": 1.12, "below_conduction_band_eV": 0.71}]}, "ground_state": {"method": "r²SCAN+rVV10", "program": "our DFT code", "energy_above_hull_meV_per_atom": 0, "magnetic_order": "none"}, "notes_on_the_results": {"notes": ["VASP then ran HSE06 on three of the defect's structures and on the perfect cell, with the atoms held. Those are the states that were stable in r²SCAN or might become so, and the hybrid hasn't tested any other charge. The valence-band top is the perfect cell's highest level, moved by r²SCAN's step from its k-point to the true top, and the gap of 1.8 eV is HSE06's by our DFT code.", "As the Fermi level rises through the gap, the defect's charge goes from +1 to 0, then −1. (+1/0) lies 0.53 eV above the valence-band top and 1.30 eV below the conduction-band bottom. (0/−1) lies 1.12 eV above the valence-band top and 0.71 eV below the conduction-band bottom.", "Counting from the valence-band top, the study from r²SCAN+rVV10's energies, in the same gap, has (+1/0) at 0.43 eV; (0/−1) at 1.11 eV.", "At a charge of −1, it has 6 Sr at 2.70 to 2.97 Å, where As had 9 Sr at 3.11 to 3.47 Å (of which 3 Sr are now 3.73 to 4.19 Å away), and lies 0.6 Å off the site. At a charge of 0, with one unpaired electron and 75% of the atoms' spin on one C, it has 5 Sr at 2.62 to 2.93 Å, where As had 9 Sr at 3.11 to 3.47 Å (of which 4 Sr are now 3.70 Å away), and one Sr atom has moved 0.7 Å towards the defect's site. At a charge of +1, with two unpaired electrons and 81% of the atoms' spin on one C, it has 6 Sr at 2.87 to 3.66 Å, where As had 9 Sr at 3.11 to 3.47 Å (of which 3 Sr are now 3.68 to 3.75 Å away).", "At a charge of +1 at least one starting structure didn't settle, or rearranged the whole cell, and is left out."], "on_the_method": {"known_error": "Only two deep acceptors' levels were checked, which were 0.06 and 0.13 eV deeper than measured."}}, "run_times": {"this_property": ["Our DFT code, r²SCAN single point, 2 runs (7 atoms): 6 s (75 k-points) and 7 s (243 k-points) on 4 vCPUs (AMD EPYC).", "Our DFT code, r²SCAN single point with band energies, 2 runs (7 atoms, 75 k-points): 6 s (bands at 6 k-points) and 13 s (bands at 39 k-points) on 4 vCPUs (AMD EPYC).", "Our DFT code, HSE06 single point with band energies (7 atoms, 75 k-points, bands at 1 k-point): 24 s on 16 vCPUs (AMD EPYC).", "Our DFT code, r²SCAN single point with band energies (7 atoms, 147 k-points, bands at 4 k-points): 8 s on 4 vCPUs (AMD EPYC).", "Our DFT code, r²SCAN DFPT Γ-point phonons, permittivity and Born charges with their ground state (7 atoms, 72 k-points, further k-points of its own for the field's response): 18 s on 16 vCPUs (AMD EPYC).", "Our DFT code, r²SCAN DFPT Γ-point phonons with their ground state (7 atoms, 392 k-points): 32 s on 16 vCPUs (AMD EPYC).", "pydefect, finite-size charge corrections, 12 runs: 2 to 4 s each on 4 vCPUs (AMD EPYC), summing to 35 s.", "Its runs, timed or not, include those on the perfect crystal, and the semilocal search for the defect's structures."]}}